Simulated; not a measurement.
{"material": "A free film of β (C2/m) Ga2O3 with (-201) faces, 6 layers of cations thick, at +2% biaxial strain, bare", "series": ["A free film of β (C2/m) Ga2O3 with (-201) faces, 6 layers of cations thick, bare. What changes is the strain."], "method": "Plane-wave PAW DFT in VASP 6.6.1, with static nuclei and a 600 eV cutoff, on a neutral periodic film of Ga12O18 with 14 Å of vacuum and a dipole correction. It was cut from the crystal's r²SCAN+rVV10 structure (indexed on a cell of 12.246, 3.042 and 5.813 Å at 90.0°, 103.8° and 90.0°), with a face of 3.103 × 7.677 Å at 78.3°. Energies are on a 4×2 k-mesh that is shifted off Γ. Levels are on a 6×2 one with Γ, which can miss a band's edge, and so are HSE06's energies, as differences from r²SCAN+rVV10's. One-shot HSE06 is HSE06's energy and levels on r²SCAN+rVV10's orbitals, without self-consistency. There is no vibrational energy, substrate or electrode. The learned potential PET-MAD, with an electrostatic term of ours, relaxed 164 arrangements of a face on 1 cut between the layers of cations, with the inside held, and then 10 whole films. With its steps, r²SCAN+rVV10 relaxed 1 structure. No larger cell was searched, and no other phase unless the film fell into it. Every atom was free, with no symmetry. The other functionals' values are single points on that structure and on its crystal's. By our own marks, a film keeps its phase if at most a twentieth of its middle layers' bonds break, as few are new, and as vectors they lie within 0.35 Å of the crystal's on average. A bond that moves by over 1.2 Å counts as broken.", "known_errors": ["r²SCAN+rVV10's bare surface energies, as means over Wulff shapes, against 17 measured on oxides, nearly all by calorimetry on powders: 28% off on average (our mark is 25%), and 7 are too large in size; the changes between them are 79% off (mark 50%), and 37 of 49 go the right way. This missed our marks. The measurements disagree too: monoclinic ZrO2 has 3.45 J/m² by its heat of solution (Radha et al., 2009), and 1.93 by that of adsorbing water (Drazin and Castro, 2015).", "r²SCAN+rVV10's shifts of the outer atoms, against 18 from diffraction on TiO2, Al2O3, MgO and ZnO: 64% off on average (our mark is 40%), and 12 are too large in size; 16 of 18 have the right sign. This missed our marks.", "The crystals' ionisation energies in HSE06, one-shot or self-consistent, against 9 from photoemission on oxides and GaN: 7% off on average (our mark is 10%), and 3 are too large in size; the changes between them are 71% off (mark 50%), and 24 of 27 go the right way. This missed our marks.", "A search with twice the effort, from another seed, found a lower form, by over 0.02 J/m², in 0 of 40 bare films that keep their phase. The largest gain was 0.00 J/m², or 0% of their mean surface energy.", "The records give the forms so found, but a film with no such start may have missed as much.", "In PBEsol, Quantum ESPRESSO's energies for each area differ from VASP's by 1.1% on average, in 82 of our bare films.", "On average over the 11 of our bare Ga2O3 films that had both, one-shot HSE06 differs from self-consistent HSE06 by 0.3% in the energy for each area, +0.09 eV (+1.2%) in the ionisation energy and +0.02 eV (+0.5%) in the gap."], "thickness_at_the_crystal's_density_nm": 1.38, "r²SCAN+rVV10_phase": "Of the 28 bonds that its middle has as cut, it has broken 0, and it has made 0 new. As vectors they lie 0.08 Å from the crystal's. The coordination there is 4.9. So it keeps its phase.", "energies": {"about": "The film's energy over that of its crystal under the same strain, for the area of its two faces, so it's their mean.", "surface_energy_J_per_m2": {"r²SCAN+rVV10": 1.166, "r²SCAN": 0.96, "PBEsol": 0.811, "LDA": 0.967, "one-shot HSE06": 0.827, "spread_as_percent_of_the_main_value": 30}, "the_compound's_usual_phase": "β (C2/m)", "the_film's_energy_over_that_phase's_crystal_meV_per_cation": {"r²SCAN+rVV10": 306.8, "r²SCAN": 250.6, "PBEsol": 213.0, "LDA": 272.3, "one-shot HSE06": 221.1}, "its_own_crystal's_part_of_that_meV_per_cation": {"r²SCAN+rVV10": 23.8, "r²SCAN": 17.5, "PBEsol": 16.1, "LDA": 37.6, "one-shot HSE06": 20.3}}, "r²SCAN+rVV10_stress": {"about": "The film's stress beyond its crystal's, as the mean of its two faces. It's positive where a face would shrink, and x is along the cell's first axis.", "surface_stress_N_per_m": {"xx": -2.34, "yy": -1.17, "xy": -0.01}, "the_crystal's_own_GPa": {"xx": 7.45, "yy": 5.71, "xy": 0.01}}, "levels_eV": {"the_top's_vacuum_over_the_bottom's": {"r²SCAN+rVV10": 0.0, "r²SCAN": 0.0, "PBEsol": 0.0, "LDA": 0.0}, "about_the_edges": "Against the vacuum beside each face. The film's own edges are its last filled and first empty levels, wherever in the film they lie. The crystal's edges are those of the bulk, placed by the mean potential at the middle layers' cations, so they leave out surface states and confinement.", "the_film's_own_edges": {"r²SCAN+rVV10": {"top": {"ionisation_energy": 7.92, "electron_affinity": 5.13}, "bottom": {"ionisation_energy": 7.92, "electron_affinity": 5.13}, "gap": 2.8}, "one-shot HSE06": {"top": {"ionisation_energy": 8.77, "electron_affinity": 4.83}, "bottom": {"ionisation_energy": 8.77, "electron_affinity": 4.83}, "gap": 3.94}}, "the_crystal's_edges": {"r²SCAN+rVV10": {"top": {"ionisation_energy": 8.13, "electron_affinity": 5.46}, "bottom": {"ionisation_energy": 8.13, "electron_affinity": 5.46}, "gap": 2.67}, "one-shot HSE06": {"top": {"ionisation_energy": 8.96, "electron_affinity": 5.13}, "bottom": {"ionisation_energy": 8.96, "electron_affinity": 5.14}, "gap": 3.82}}}, "r²SCAN+rVV10_structure": {"about": "Coordinations are Hoppe's effective ones, with their weighted bond lengths. An anion's charge is Bader's, with its hydrogens'. A face's anions are those down to 1.2 Å under its outer layer of cations.", "space_group_within_0.05_A": "C2/m", "its_cut_leaves_two_like_faces": true, "the_crystal": {"coordination": 4.9, "bond_A": 1.945, "bader_charge_e": 1.95, "anions": ["4 O on 3 cations at 1.91 Å, -1.30 e", "2 O on 4 cations at 2.02 Å, -1.31 e"]}, "layers_of_cations_from_the_top": {"coordination": [4.7, 4.7, 4.9, 4.9, 4.7, 4.7], "bond_A": [1.932, 1.938, 1.944, 1.944, 1.938, 1.932], "bader_charge_e": [1.93, 1.93, 1.94, 1.94, 1.93, 1.93]}, "each_face's_anions_and_any_foreign_ones_inside": {"top": ["3 O on 3 cations at 1.90 Å, -1.26 e", "1 O on 4 cations at 2.06 Å, -1.31 e"], "bottom": ["3 O on 3 cations at 1.90 Å, -1.26 e", "1 O on 4 cations at 2.06 Å, -1.31 e"]}, "cell_A": [[3.103, 0.0, 0.0], [1.551, 7.519, 0.0], [0.0, 0.0, 26.6]], "fractional_positions": {"O": "0.1980 0.6047 0.7360; 0.8579 0.2854 0.7112; 0.5245 0.9522 0.7077; 0.7170 0.5665 0.6527; 0.4007 0.2001 0.6347; 0.0644 0.8718 0.6258; 0.9518 0.0986 0.5431; 0.2799 0.4418 0.5404; 0.6186 0.7638 0.5372; 0.1705 0.6601 0.4628; 0.5097 0.9822 0.4596; 0.8385 0.3254 0.4569; 0.7244 0.5520 0.3741; 0.3891 0.2237 0.3652; 0.0718 0.8572 0.3473; 0.2651 0.4715 0.2923; 0.9319 0.1382 0.2888; 0.5911 0.8189 0.2640", "Ga": "0.6438 0.7129 0.7164; 0.2998 0.4017 0.6857; 0.9675 0.0665 0.6757; 0.6224 0.7557 0.6070; 0.3957 0.2110 0.5657; 0.7364 0.5286 0.5019; 0.0529 0.8954 0.4981; 0.3949 0.2130 0.4343; 0.1663 0.6680 0.3930; 0.8225 0.3572 0.3242; 0.4900 0.0220 0.3143; 0.1452 0.7107 0.2836"}}, "run_times": ["a crystal's r²SCAN+rVV10 relaxation in VASP, with steps from PET-MAD, 2 runs (10 atoms): 616 to 679 s each on 16 vCPUs (AMD EPYC).", "a search of the faces with the learned potential PET-MAD, 2 runs (30 atoms): 137 to 244 s each on 16 vCPUs (AMD EPYC).", "a film's r²SCAN+rVV10 relaxation in VASP, with steps from PET-MAD (30 atoms): 702 s on 16 vCPUs (AMD EPYC).", "a film's single points in VASP, in r²SCAN+rVV10, r²SCAN, PBEsol and the LDA, with Bader's charges by critic2 (30 atoms): 717 s on 16 vCPUs (AMD EPYC).", "a film's one-shot HSE06 single point in VASP, after one in r²SCAN+rVV10 (30 atoms): 697 s on 16 vCPUs (AMD EPYC).", "a crystal's single points in VASP, in r²SCAN+rVV10, r²SCAN, PBEsol and the LDA, with Bader's charges by critic2, 2 runs (10 atoms): 310 to 376 s each on 8 vCPUs (Intel Xeon).", "a crystal's one-shot HSE06 single point in VASP, after one in r²SCAN+rVV10, 3 runs (10 atoms): 211 to 464 s each on 16 vCPUs (AMD EPYC, Intel Xeon).", "a crystal's single points in VASP, in r²SCAN+rVV10, r²SCAN, PBEsol and the LDA, with Bader's charges by critic2 (10 atoms): 281 s on 16 vCPUs (Intel Xeon)."]}